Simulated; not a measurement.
{"formula": "MgNi6P4", "space_group": "P-6m2", "property": "plasma frequency and Fermi velocity", "method": {"name": "r²SCAN", "program": "The DFT code and BoltzTraP2 26.3.1", "known_error": "In our tests on 28 metals, its plasma frequencies missed the measured ones by 13% in the median and were mostly too high, most of all in the magnets Fe and FeSn, at 1.7 and 2.6 times the measured."}, "notes": ["BoltzTraP2 interpolated the bands from 140 irreducible k-points. The sums over the Fermi surface are at 300 K, without spin–orbit coupling. The plasma frequency is Drude's, unscreened. All electrons are taken to have one mean free path λ, which isn't calculated. Correlations that make electrons heavier are left out."], "structure": {"cell": {"a": 6.623, "c": 3.415}, "sites": [["Mg", "1a", 0, 0, 0], ["Ni", "3j", 0.5369, 0.4631, 0], ["Ni", "3k", 0.1982, 0.8018, 0.5], ["P", "1c", "1/3", "2/3", 0], ["P", "3k", 0.8173, 0.1827, 0.5]], "relaxed_in": "r²SCAN", "starting_structure": "a calculated one from the Alexandria database"}, "values": {"plasma_frequency_eV": 3.38, "rms_fermi_velocity_1e5_m_per_s": 3.26, "resistivity_times_mean_free_path_1e-16_ohm_m2": 15.1, "lowest_plasma_frequency_eV": 2.97, "highest_plasma_frequency_eV": 4.07, "resistivity_times_mean_free_path_along_best_axis_1e-16_ohm_m2": 11.4, "resistivity_times_mean_free_path_along_worst_axis_1e-16_ohm_m2": 18.0}, "ground_state": {"method": "r²SCAN", "program": "dft", "energy_above_hull_meV_per_atom": 26, "magnetic_order": "none"}, "notes_on_the_results": {"notes": ["The plasma frequency is 2.97 eV in the ab plane and 4.07 along c, with a root mean square of 3.38. On their own k-mesh, these sums have 0.49 states per eV and atom at the Fermi level.", "The resistivity times λ is 18.0 × 10⁻¹⁶ Ω m² in the ab plane and 11.4 along c, with a harmonic mean of 15.1."]}, "run_times": {"this_property": ["r²SCAN single point with band energies (11 atoms, 432 k-points, bands at 64 k-points): 21 s on 4 vCPUs (AMD EPYC).", "r²SCAN single point with band energies, 2 runs (11 atoms, 432 k-points): 13 s (bands at 140 k-points) and 19 s (bands at 320 k-points) on 16 vCPUs (AMD EPYC).", "BoltzTraP2, band interpolation and Boltzmann transport, 2 runs (11 atoms, 6 bands): 5 s (64 irreducible k-points) and 5 s (140 irreducible k-points) on 4 vCPUs (AMD EPYC).", "Together these used 11 vCPU-minutes."]}}